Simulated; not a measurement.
{"formula": "AgCu2HS2O10", "space_group": "C2/m", "property": "band gap", "method": {"name": "HSE06, without phonons or spin–orbit coupling, but for the values that name the coupling", "program": "dft", "known_error": "In our one test on a compound with trivalent Cu, Ag or Au, the mixed-valent AgO, HSE06's gap was a few tenths of an eV narrower than the measured one, though it often overstates other metals' gaps between d levels."}, "notes": ["If this gap lies between the filled and the empty d levels of Ag and Cu, HSE06 may overstate it, since in pyrite it sets such levels over 1 eV farther apart than GW does (Zhang and Jiang, 2021, Front. Chem. 9, 747972).", "Coordinates of k are in the reciprocal axes of the conventional cell.", "The remaining notes are on the crystal's structure and ground state.", "r²SCAN binds monovalent Cu in oxides too weakly against divalent Cu and the metal, by about 0.1 eV for each Cu atom in our test against measurement. So it makes Cu₂O unstable against CuO and Cu, though the real one is stable."], "structure": {"cell": {"a": 8.576, "b": 5.928, "c": 7.974, "beta": 118.81}, "sites": [["Ag", "2a", 0, 0, 0], ["Cu", "4f", 0.25, 0.25, 0.5], ["H", "2c", 0, 0, 0.5], ["S", "4i", 0.4261, 0, 0.2118], ["O", "4i", 0.1553, 0, 0.5482], ["O", "4i", 0.3056, 0, 1.0083], ["O", "4i", 0.3344, 0, 0.3261], ["O", "8j", 0.0429, 0.2914, 0.2597]], "relaxed_in": "r²SCAN", "starting_structure": "a calculated one from the Materials Project"}, "values": {"band_gap_eV": 1.45, "gap_type": "indirect", "valence_top_at": "zone-boundary point k = (1, 0, 0)", "conduction_bottom_at": "Γ", "least_direct_gap_eV": 1.65, "least_direct_gap_at": "zone-boundary point k = (0, 0, 0.5)", "band_gap_with_spin_orbit_eV": 1.42}, "ground_state": {"method": "r²SCAN", "program": "dft", "energy_above_hull_meV_per_atom": 72, "band_gap_eV": 0.54, "magnetic_order": "none"}, "notes_on_the_results": {"notes": ["The gap with spin–orbit coupling is HSE06's, less the 0.03 eV that the coupling takes from the gap in r²SCAN on this structure.", "In hindsight, the test on AgO probably shows no error of HSE06's."]}, "run_times": {"this_property": ["HSE06 single point with band energies (16 atoms, 100 k-points, bands at 6 k-points): 48 s on 16 vCPUs (Intel Xeon).", "r²SCAN+SOC single point with band energies (16 atoms, 100 k-points, with a search for the band edges over many further k-points): 31 s on 16 vCPUs (Intel Xeon).", "Together these used 21 vCPU-minutes.", "Of these, the runs added for a study of the band edges with spin–orbit coupling (methods run: r²SCAN+SOC) used 8.3 vCPU-minutes.", "A calculation may also rest on runs that weren't added for it."]}}